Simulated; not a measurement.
{"formula": "Cd2(BO3)F", "space_group": "Pnma", "property": "spin–orbit splittings at the band edges", "method": {"name": "r²SCAN with spin–orbit coupling", "program": "dft", "known_error": "In our tests on 11 semiconductors with no atom heavier than tellurium, r²SCAN's split-off energies were typically 5% under the measured ones (in Carrier and Wei, arXiv:cond-mat/0403409), while its gaps are usually too narrow, and its spin splittings have had only one test against measurement (Sakano et al., arXiv:1205.3005)."}, "notes": ["The bands, and so the gap, were made self-consistent with spin–orbit coupling, with no atom moved.", "The crystal has an inversion, which with time reversal keeps every level twofold, so no band's spins are split.", "The remaining notes are on the crystal's structure and ground state.", "The gap of an oxide of Zn, Cd, In or tetravalent Sn in r²SCAN is often half the real one."], "structure": {"cell": {"a": 10.162, "b": 3.485, "c": 9.778}, "sites": [["Cd", "4c", 0.0855, 0.25, 0.1739], ["Cd", "4c", 0.1371, 0.25, 0.582], ["B", "4c", 0.1882, 0.25, 0.8689], ["O", "4c", 0.0549, 0.25, 0.8433], ["O", "4c", 0.2343, 0.25, 0.0025], ["O", "4c", 0.2749, 0.25, 0.7597], ["F", "4c", 0.0074, 0.25, 0.3932]], "relaxed_in": "r²SCAN", "starting_structure": "a guess, made by putting other elements into another crystal's structure, and relaxing or resizing it with learned potentials"}, "values": {"r²SCAN_gap_without_the_coupling_eV": 2.31, "r²SCAN_gap_with_the_coupling_eV": 2.31, "valence_top_at": "Γ", "conduction_bottom_at": "Γ", "valence_spin_splitting_meV": 0, "valence_spin_splitting_coefficient_α_eV_Å": 0, "conduction_spin_splitting_meV": 0, "conduction_spin_splitting_coefficient_α_eV_Å": 0}, "ground_state": {"method": "r²SCAN", "program": "dft", "energy_above_hull_meV_per_atom": 0, "magnetic_order": "none"}, "notes_on_the_results": {"notes": ["Without the coupling, neither edge is a threefold level that lies clear of the other bands, so no split-off energy is given."]}, "run_times": {"this_property": ["r²SCAN+SOC single point with band energies (28 atoms, 32 k-points, with a search for the band edges over many further k-points): 57 s on 16 vCPUs (Intel Xeon)."]}}